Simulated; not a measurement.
{"formula": "MgPd5Au2", "space_group": "Pbam", "property": "electric field gradients and quadrupole couplings", "method": {"name": "r²SCAN", "program": "our DFT code", "known_error": "These runs use's own PAW data, which differ from the ground state's."}, "notes": ["The gradients are for atoms at rest. Vzz is the tensor's principal value of largest size. A coupling is the size of eQVzz/h, for the isotope's tabulated quadrupole moment Q (Stone, IAEA, INDC(NDS)-0833, 2021). A site's number counts its element's sites in the structure's order.", "Spin–orbit coupling is left out, which can move the gradients at and beside Au. In our tests it moved some heavy elements' by next to nothing, and Bi's in Bi₂Se₃ by over half."], "caution": "Some of these results are doubtful; see the notes after them.", "structure": {"cell": {"a": 5.59, "b": 11.194, "c": 4}, "sites": [["Mg", "2a", 0, 0, 0], ["Pd", "2c", 0, 0.5, 0], ["Pd", "4g", 0.0067, 0.2487, 0], ["Pd", "4h", 0.2433, 0.8766, 0.5], ["Au", "4h", 0.2444, 0.6256, 0.5]], "relaxed_in": "r²SCAN", "starting_structure": "a calculated one from the Open Quantum Materials Database"}, "values": {"sites": {"Mg": {"Vzz_1e21_V_per_m2": 0.22, "asymmetry": 0.57, "isotope": "25Mg", "quadrupole_coupling_size_MHz": 1.06, "highest_NQR_line_MHz": 0.3}, "Pd1": {"Vzz_1e21_V_per_m2": 3.6, "asymmetry": 0.46, "isotope": "105Pd", "quadrupole_coupling_size_MHz": 57.5, "highest_NQR_line_MHz": 16.6}, "Pd2": {"Vzz_1e21_V_per_m2": 1.67, "asymmetry": 0.02, "isotope": "105Pd", "quadrupole_coupling_size_MHz": 26.7, "highest_NQR_line_MHz": 8.01}, "Pd3": {"Vzz_1e21_V_per_m2": -2.04, "asymmetry": 0.52, "isotope": "105Pd", "quadrupole_coupling_size_MHz": 32.6, "highest_NQR_line_MHz": 9.33}, "Au": {"Vzz_1e21_V_per_m2": -5.5, "asymmetry": 0.2, "Vzz_axis": "at 41° to its shortest bond (to Pd)", "isotope": "197Au", "quadrupole_coupling_size_MHz": 72.7, "highest_NQR_line_MHz": 36.6}}}, "ground_state": {"method": "r²SCAN", "program": "our DFT code", "energy_above_hull_meV_per_atom": 0, "magnetic_order": "none"}, "notes_on_the_results": {"notes": ["By Löwdin's projections in our DFT code, Au's d orbitals hold 9.74 electrons, and dxy + dx²−y² − (dxz + dyz)/2 − dz² is +0.01, with z along the axis of Vzz. These counts move charge from anions to cations, so they compare only between sites with like neighbours, and to about 0.03 electron. A positive imbalance makes Vzz more positive, but uneven p orbitals, which aren't counted, often outweigh it.", "The gradient at Pd1, Pd2 and Pd3 is what is left of large parts that cancel. In our repeats of gradients over 0.3 × 10²¹ V/m² that passed our other checks, our DFT code's and VASP's sizes differed by over a quarter at 3 of 36 sites of Pd.", "The gradient at Au is less sure than the known error says. Those of linear gold(I) were 11 to 38% too small, and those of square-planar gold(III) up to 1.9 mm/s off, most of all where the measured one is near zero.", "At Mg, Pd1, Pd2 and Pd3, a coarser mesh of k-points may change the gradient by up to a quarter, or by 0.04 × 10²¹ V/m² where it is small."]}, "run_times": {"this_property": ["Our DFT code, r²SCAN single point with electric field gradients (16 atoms, 704 k-points): 2.1 min on 4 vCPUs (Intel Xeon).", "Our DFT code, r²SCAN single point with electric field gradients on a coarser k-mesh as a check (16 atoms, 378 k-points): 72 s on 4 vCPUs (Intel Xeon).", "Our DFT code, r²SCAN single point (16 atoms, 378 k-points): 23 s on 16 vCPUs (AMD EPYC).", "Together these used 19 vCPU-minutes."]}}